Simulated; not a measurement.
{"formula": "Ag2NiCoF7", "space_group": "Imma", "property": "effective masses", "method": {"name": "r²SCAN+U without spin–orbit coupling or phonons, as the bare bands' conductivity masses, averaged over each edge's carriers at 300 K", "program": "The DFT code and BoltzTraP2 26.3.1", "known_error": "We have no test on magnets or on bands as narrow as its electrons' and holes', whose masses depend strongly on the functional and the U, and whose real carriers often hop as small polarons."}, "notes": ["A carrier's mass is the harmonic mean over directions.", "The distance to the next band is the least at one k-point, among the states within 0.1 eV of the edge.", "The masses are averaged over magnetic domains.", "A density-of-states mass is that of one band with both spins which would hold as many carriers.", "The moments are held in their order, which a real crystal may have lost at 300 K. Another order, even of nearly the same energy, can halve or double a heavy mass.", "These masses can depend strongly on the U, and with the same U two codes differed by a quarter in one of our tests. Real carriers in such a crystal may hop as small polarons, which are left out.", "Coordinates of k are in the reciprocal axes of the conventional cell.", "The remaining notes are on the crystal's structure and ground state.", "In our tests on five chlorides and bromides, the gap in r²SCAN with a U was up to 1.5 eV too narrow. We have tested no fluoride, whose gap may be several eV too narrow.", "r²SCAN+U can choose the wrong magnetic order, or give one to a crystal that really has none."], "caution": "Some of these results are doubtful; see the notes after them.", "structure": {"cell": {"a": 7.311, "b": 10.306, "c": 7.546}, "sites": [["Ag", "4a", 0, 0, 0], ["Ag", "4c", 0.25, 0.25, 0.25], ["Ni", "4d", 0.25, 0.25, 0.75], ["Co", "4b", 0, 0, 0.5], ["F", "4e", 0, 0.25, 0.8502], ["F", "8h", 0, 0.0925, 0.2773], ["F", "16j", 0.194, 0.1158, 0.5674]], "relaxed_in": "r²SCAN+U (U = 2.4 eV on Ni and 2.3 eV on Co)", "starting_structure": "a guess, made by putting other elements into another crystal's structure, and relaxing or resizing it with learned potentials"}, "values": {"electron_mass_mₑ": 8.4, "electron_masses_by_direction_mₑ": {"along c": 4.1, "along b": 12, "along a": 32}, "electron_density_of_states_mass_mₑ": 9.3, "effective_density_of_conduction_states_at_300_K_per_cm3": 7.1e+20, "conduction_bottom_at": "zone-boundary point k = (0.5, 0, 0.5)", "distance_to_the_next_conduction_band_of_its_spin_eV": 0.0, "distance_to_the_conduction_bottom_of_the_other_spin_eV": 1.84, "hole_mass_mₑ": 5.6, "hole_masses_by_direction_mₑ": {"along c": 2.9, "along a": 8.7, "along b": 14}, "hole_density_of_states_mass_mₑ": 5.3, "effective_density_of_valence_states_at_300_K_per_cm3": 3e+20, "valence_top_at": "zone-boundary point k = (0.5, 0, 0.5)", "distance_to_the_next_valence_band_of_its_spin_eV": 0.01, "distance_to_the_valence_top_of_the_other_spin_eV": 0.12}, "ground_state": {"method": "r²SCAN+U", "program": "dft", "energy_above_hull_meV_per_atom": 0, "magnetic_order": "ferrimagnetic"}, "notes_on_the_results": {"notes": ["The gap of these bands, 0.54 eV, is well under HSE06's, 1.93, but HSE06 can overstate the gaps of such compounds, so either may be the nearer.", "The real crystal may be a metal, without these band edges."]}, "run_times": {"this_property": ["r²SCAN+U single point with band energies, 6 runs (22 atoms, 5×5×5 k-mesh, spin-polarised): from 35 s (bands at 1 k-point) to 4.6 min (bands at 320 k-points) on 16 vCPUs (Intel Xeon), summing to 13 min.", "BoltzTraP2, band interpolation and Boltzmann transport (22 atoms, 11 bands, 581 irreducible k-points): 9 s on 4 vCPUs (AMD EPYC).", "Together these used 3.4 vCPU-hours."]}}